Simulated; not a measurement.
{"formula": "Mg2Ge", "space_group": "Fm-3m", "property": "the gap and the moments in a hybrid functional", "method": {"name": "a hybrid functional, starting from the crystal as relaxed in r²SCAN", "program": "dft", "settings": {"hybrid": "r2SCANh"}, "run_in": "r²SCANh", "as_run": ["The DFT code calculated the crystal as relaxed in r²SCAN, with no atom moved, in r²SCANh, which has 10% exact exchange at every range, with the rest of exchange and correlation from r²SCAN."], "in_general": "Bands and any moments are made self-consistent in the hybrid from the ground state's magnetic order, with atoms held and without spin–orbit coupling. The less a crystal screens, the more exact exchange it needs. In our tests against 125 nonmagnetic solids' measured gaps, HSE06 was mostly nearer where PBE0 gave under 5 eV, which averaged 0.5 too wide. PBE0 was nearer above. Beyond 6.5 eV both fell short. The DFT code gives the levels and the moments, and our own scripts find the band edges among them."}, "notes": ["The DFT code calculated the crystal as relaxed in r²SCAN, with no atom moved, in r²SCANh, which has 10% exact exchange at every range, with the rest of exchange and correlation from r²SCAN."], "structure": {"cell": {"a": 6.367}, "sites": [["Mg", "8c", 0.25, 0.25, 0.25], ["Ge", "4a", 0, 0, 0]], "relaxed_in": "r²SCAN", "starting_structure": "a measured one from the Crystallography Open Database"}, "values": {"band_gap_by_r²SCANh_in_eV": 0.77}, "notes_on_the_results": {"notes": ["Band gap (r²SCANh): 0.77 eV, indirect, from Γ to X. The least direct gap is 2.04 eV, at Γ. r²SCAN's own gap is 0.44 eV, and its least direct gap is 1.67 eV."]}, "run_times": {"this_calculation": ["r²SCANh single point (3 atoms, 6×6×6 k-mesh): 5 s on 16 vCPUs (Intel Xeon).", "r²SCANh single point with band energies (3 atoms, 6×6×6 k-mesh, bands at 1 k-point): 6 s on 16 vCPUs (Intel Xeon).", "Together these used 2.9 vCPU-minutes."]}}